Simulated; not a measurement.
{"formula": "CrVSe4", "space_group": "P-6m2", "property": "electric field gradients and quadrupole couplings", "method": {"name": "r²SCAN+rVV10", "program": "dft", "known_error": "In our tests on 74 crystals, none a known magnet or with a U, 83 quadrupole couplings lay typically 10% from the measured ones, but small ones can be far off, and in four salts with nearly degenerate d orbitals Fe's Mössbauer splittings were mostly 1.6 to 3 times too large."}, "notes": ["The gradients are for atoms at rest. Vzz is the tensor's principal value of largest size. A coupling is the size of eQVzz/h, for the isotope's tabulated quadrupole moment Q (Stone, IAEA, INDC(NDS)-0833, 2021). A site's number counts its element's sites in the structure's order.", "The gradients are those of the magnetic state, whose order, uneven filling of the orbitals or slight distortion can give a site a gradient or an asymmetry that the structure's symmetry forbids. Where it makes a site's atoms differ, the largest is given. An NQR line leaves out the hyperfine field of that order, which would split it.", "The remaining notes are on the crystal's structure and ground state.", "r²SCAN+rVV10 can choose the wrong magnetic order, or give one to a crystal that really has none."], "caution": "The crystal's structure or ground state is in some doubt; see the notes after the results.", "structure": {"cell": {"a": 3.318, "c": 12.857}, "sites": [["Cr", "1a", 0, 0, 0], ["V", "1d", "1/3", "2/3", 0.5], ["Se", "2g", 0, 0, 0.3766], ["Se", "2h", "1/3", "2/3", 0.1217]], "relaxed_in": "r²SCAN+rVV10", "starting_structure": "a calculated one from the Open Quantum Materials Database"}, "values": {"sites": {"Cr": {"Vzz_1e21_V_per_m2": -4.37, "asymmetry": 0.72, "isotope": "53Cr", "quadrupole_coupling_size_MHz": 15.9, "highest_NQR_line_MHz": 8.59}, "V": {"Vzz_1e21_V_per_m2": -5.45, "asymmetry": 0.03, "Vzz_axis": "along c", "isotope": "51V", "quadrupole_coupling_size_MHz": 6.86, "highest_NQR_line_MHz": 1.47}, "Se1": {"Vzz_1e21_V_per_m2": -9.98, "asymmetry": 0.01}, "Se2": {"Vzz_1e21_V_per_m2": -12.1, "asymmetry": 0.11}}}, "ground_state": {"method": "r²SCAN+rVV10", "program": "dft", "energy_above_hull_meV_per_atom": 87, "magnetic_order": "ferrimagnetic", "kind_of_order_is_decided_in_this_method": false}, "notes_on_the_results": {"notes": ["By Löwdin's projections, V's d orbitals hold 3.83 electrons, and dxy + dx²−y² − (dxz + dyz)/2 − dz² is −0.12, with z along the axis of Vzz. These counts move charge from anions to cations, so they compare only between sites with like neighbours, and to about 0.03 electron. A positive imbalance makes Vzz more positive, but uneven p orbitals, which aren't counted, often outweigh it.", "The remaining notes are on the crystal's structure and ground state.", "The magnetic order is undecided, since the states that were compared may fill their orbitals differently.", "In its magnetic order, a distortion strains the crystal by up to 0.3% and shifts atoms by up to 0.01 Å, which is averaged out in the structure that is given.", "Calculated moments can open a gap as narrow as this crystal's in one that is really a metal, as r²SCAN's do in TaSe₂, though a real gap may also be wider."]}, "run_times": {"this_property": ["r²SCAN+rVV10 single point with electric field gradients (24 atoms, 80 k-points, spin-polarised): 2.0 min on 16 vCPUs (AMD EPYC).", "r²SCAN+rVV10 single point (24 atoms, 80 k-points, spin-polarised): 2.4 min on 16 vCPUs (AMD EPYC).", "Together these used 70 vCPU-minutes."]}}